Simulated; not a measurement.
{"formula": "ZnAl2S4", "space_group": "I-4", "property": "elastic stiffness", "method": {"name": "r²SCAN, from the stresses under strains of about 1% with the atoms relaxed, at 0 K", "program": "dft", "known_error": "In our tests of r²SCAN on semiconductors and insulators without moments, the bulk modulus was typically 6% from the measured one (167 crystals), and the shear modulus 4%, mostly too high (57)."}, "notes": ["The constants are the independent ones, in Voigt's notation, with x along a and y in the plane of a and b.", "The first three moduli are a polycrystal's, as Hill's means of Reuss's and Voigt's bounds, and they give the sound speeds and the Debye temperature. The hydrostatic bulk modulus is a single crystal's, in the limit of zero pressure. The minimum conductivity is Cahill's estimate of what vibrations alone would carry in the same solid fully disordered, at high temperature, and isn't the crystal's.", "An elastically stable crystal can still have unstable vibrations.", "The remaining notes are on the crystal's structure and ground state.", "The gap in r²SCAN is typically 20 to 30% too narrow, by our tests."], "values": {"bulk_modulus_GPa": 51.8, "shear_modulus_GPa": 31.6, "young_modulus_GPa": 78.7, "poisson_ratio": 0.25, "elastically_stable": true, "elastic_constants_GPa": {"C11": 74.8, "C12": 36.0, "C13": 41.1, "C33": 81.2, "C44": 45.2, "C66": 43.9, "C16": 1.0}, "density_g_per_cm3": 2.81, "hydrostatic_bulk_modulus_GPa": 51.6, "bulk_modulus_bounds_GPa": [51.6, 51.9], "shear_modulus_bounds_GPa": [28.8, 34.4], "universal_anisotropy_index": 0.98, "bulk_over_shear_modulus": 1.64, "young_moduli_along_x_y_z_GPa": [49.7, 49.7, 50.7], "linear_compressibilities_along_x_y_z_per_TPa": [7.14, 7.14, 5.09], "longitudinal_sound_speed_km_per_s": 5.77, "transverse_sound_speed_km_per_s": 3.35, "mean_sound_speed_km_per_s": 3.72, "debye_temperature_K": 402, "minimum_lattice_thermal_conductivity_W_per_m_K": 0.92}, "measured": ["Measured on ZnAl2S4 (wurtzite, P63mc): density 2.65 g/cm³.", "Measured on ZnAl2S4 (wurtzite, P63mc): density 2.727 g/cm³ (prepared at 1100 C, X-ray diffraction).", "Measured on ZnAl2S4 (wurtzite, P63mc): density 2.63 g/cm³ (prepared at 1100 C, pycnometry)."], "structure": {"cell": {"a": 5.314, "c": 10.348}, "sites": [["Zn", "2a", 0, 0, 0], ["Al", "2b", 0, 0, 0.5], ["Al", "2c", 0, 0.5, 0.25], ["S", "8g", 0.2434, 0.2433, 0.6291]], "relaxed_in": "r²SCAN", "starting_structure": "a calculated one from the Open Quantum Materials Database"}, "ground_state": {"method": "r²SCAN", "program": "dft", "energy_above_hull_meV_per_atom": 0, "magnetic_order": "none"}, "run_times": {"this_property": ["r²SCAN relaxation in a fixed cell for the elastic constants, 3 runs (7 atoms, 128 k-points): from 12 s (3 steps) to 23 s (4 steps) on 4 vCPUs (AMD EPYC), summing to 54 s.", "r²SCAN relaxation in a fixed cell for the elastic constants, 2 runs (7 atoms, 128 k-points, 5 steps): 10 to 11 s each on 16 vCPUs (AMD EPYC).", "Together these used 9.2 vCPU-minutes."]}}